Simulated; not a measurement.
{"formula": "RbRu(SO4)2", "space_group": "C2/m", "property": "Mössbauer parameters", "of": {"nucleus": "99Ru"}, "method": {"name": "r²SCAN", "program": "dft", "known_error": "In our tests its isomer shifts missed 11 measured ones by 0.06 mm/s on average, of a range of 1.9."}, "notes": ["The parameters are for atoms at rest. Velocities are for the γ ray of 89.4 keV. The coupling is eQVzz, for the excited level's tabulated quadrupole moment Q of +231 mb (Stone, IAEA, INDC(NDS)-0833, 2021).", "The hyperfine field rests on the calculated magnetic order, leaves out its orbital and dipolar parts, which can be as large, and isn't given as a value. In our tests on two oxides, with parallel spins, it was 0.9 and 2.9 times the measured one.", "The isomer shift is against Ru metal, from the density at the nucleus by a straight line that is fitted to the measured shifts of 11 sites. Four of those are complex ions, which we calculated in salts of our own choice. We haven't compared this nucleus's calculated couplings with measured ones.", "The gradients are those of the magnetic state, whose order, uneven filling of the orbitals or slight distortion can give a site a gradient or an asymmetry that the structure's symmetry forbids.", "The gradient at Ru depends on how its open d shell is filled, which spin–orbit coupling, left out here, can change. In our tests on four salts of Fe with nearly degenerate d orbitals, the splittings were mostly 1.6 to 3 times too large.", "The remaining notes are on the crystal's structure and ground state.", "r²SCAN can choose the wrong magnetic order, or give one to a crystal that really has none."], "caution": "The crystal's structure or ground state is in some doubt; see the notes after the results.", "values": {"sites": {"Ru": {"isomer_shift_mm_per_s": -0.72, "quadrupole_coupling_mm_per_s": -1.28, "Vzz_1e21_V_per_m2": -16.5, "asymmetry": 0.66, "Vzz_axis": "at 71° to its shortest bond (to O)", "contact_hyperfine_field_T": null}}}, "structure": {"cell": {"a": 8.136, "b": 5.196, "c": 8.212, "beta": 95.64}, "sites": [["Rb", "2a", 0, 0, 0], ["Ru", "2c", 0, 0, 0.5], ["S", "4i", 0.3786, 0, 0.6893], ["O", "4i", 0.2538, 0, 0.5475], ["O", "4i", 0.317, 0, 0.8487], ["O", "8j", 0.0106, 0.2686, 0.3216]], "relaxed_in": "r²SCAN", "starting_structure": "a calculated one, made by putting other elements into a structure from the Materials Project or the Crystallography Open Database and relaxing it with the learned potential PET-OMat"}, "ground_state": {"method": "r²SCAN", "program": "dft", "energy_above_hull_meV_per_atom": 0, "magnetic_order": "antiferromagnetic"}, "notes_on_the_results": {"notes": ["At Ru the calculation gives a contact hyperfine field of size 21.5 T.", "By Löwdin's projections, Ru's d orbitals hold 6.38 electrons, and dxy + dx²−y² − (dxz + dyz)/2 − dz² is −0.55, with z along the axis of Vzz. These counts move charge from anions to cations, so they compare only between sites with like neighbours, and to about 0.03 electron. A positive imbalance makes Vzz more positive, but uneven p orbitals, which aren't counted, often outweigh it.", "The remaining notes are on the crystal's structure and ground state.", "Without a U, the gap in r²SCAN of a compound with moments on an open d shell can be several times too narrow.", "The ground state leaves out spin–orbit coupling, which is strong on Ru, and can change or remove the moments, and with them the order and any gap."]}, "run_times": {"this_property": ["r²SCAN single point with electric field gradients (24 atoms, 128 k-points, spin-polarised): 70 s on 16 vCPUs (Intel Xeon).", "r²SCAN single point (24 atoms, 128 k-points, spin-polarised): 61 s on 16 vCPUs (Intel Xeon).", "Together these used 35 vCPU-minutes."]}}